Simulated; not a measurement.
{"material": "amorphous Hf₀.₆Mg₀.₄O₁.₃₇N₀.₁₅ on 4H-SiC", "family": "amorphous insulators on GaN and silicon carbide", "design": {"channel": "4H-SiC", "host": "Hf", "guest": "Mg", "share": 0.4, "nitrogen": 0.1}, "what": "one periodic stack of amorphous Hf₀.₆Mg₀.₄O₁.₃₇N₀.₁₅ and 4H-SiC(0001), with two interfaces", "formula": "Hf24Mg16C120H24N8O64Si120", "method": "Quenched from the melt with the learned potential PET-MAD, and partly relaxed in r²SCAN with the channel's inner planes held. The barriers use this stack's line-up, HSE06 edges for the channel, and dielectric-dependent PBE0 edges for the vibrating glass. The channel is two mirrored halves, whose backs are capped with hydrogen and face each other across a gap.", "check_against_measurements": {"summary": "Barriers for holes were compared with 18 photoemission values from three groups, mostly of simple oxides on GaN. A change of insulator within one group's values was 0.63 eV off, against 1.03 eV for predicting no change, but among the metal oxides alone it was hardly better than predicting no change. Barriers for electrons failed the same check (1.6 eV off, no better than no change), and oxynitrides, the interface's own dipole and the other properties are unchecked.", "properties": {"barrier for holes": {"bar": "missed, with an error in a change of 0.63 eV, where 0.5 was allowed and predicting no change gives 1.03", "least_change_taken_as_resolved": "0.65 eV"}}, "failed": {"barrier for electrons": "an error in a change of 1.63 eV, against a bar of 0.50 and 1.60 for predicting no change"}}, "known_limit": "Against 12 measured cases on GaN and SiC, ten of this method's conduction edges were within about 0.8 eV, as often high as low. MgO's was about 3 eV too low, and that of an oxide of Al and Ti 1.5 eV too high. So a change in the barrier for electrons between insulators was no better than predicting none.", "caveats": ["By our own rule, a cell is partly crystallised if its cations' strongest Bragg peak is over half a perfect crystal's. Glassy ones have 0.15 to 0.4 of it, and some lie between.", "The hybrid's gaps of these glasses can miss those of real films by about 2 eV either way. Silica's is 9.9 eV against a measured 8.9 (Afanas'ev and Stesmans, 2000), and MgO's barriers on GaN are 2.3 eV for holes and 0.1 for electrons, against a measured 1.2 and 2.8 (Supardan and colleagues, 2019)."], "against_photoemission": "This very pair wasn't compared. In the check's HfO₂ on 4H-SiC, the insulator's conduction edge over the channel's valence edge is 0.23 eV above one group's measured value, and the barrier for holes is 0.57 eV above one group's measured value. Nitrogen moves the valence edge, and this design may miss by another amount.", "quench_ps": 13.8, "partly_crystallised": false, "strongest_bragg_peak_of_the_cations": 0.412, "barriers_ev": {"electrons": 1.361, "holes": 0.926}, "r2scan_gap_at_one_k_point_ev": 1.563, "largest_force_left_ev_angstrom": 0.113, "structure_from_learned_potential": {"lattice_angstrom": [[9.228, 5.328, 0.0], [-9.228, 5.328, 0.0], [0.0, 0.0, 43.533]], "sites_fractional": [["Si", 0.0042, 0.5022, 0.6292], ["Si", 0.1694, 0.8356, 0.63], ["Si", 0.0004, 0.9994, 0.6308], ["Si", 0.1675, 0.3311, 0.6301], ["Si", 0.3352, 0.6659, 0.6288], ["Si", 0.3383, 0.1697, 0.6284], ["Si", 0.5034, 0.4994, 0.6305], ["Si", 0.6676, 0.8335, 0.6294], ["Si", 0.5014, 0.0006, 0.6292], ["Si", 0.6697, 0.3336, 0.629], ["Si", 0.8352, 0.6665, 0.6305], ["Si", 0.8349, 0.1658, 0.63], ["C", 0.169, 0.6682, 0.6151], ["C", 0.3352, 0.0009, 0.6148], ["C", 0.1672, 0.166, 0.6156], ["C", 0.3348, 0.4979, 0.6161], ["C", 0.5013, 0.8327, 0.6151], ["C", 0.504, 0.3351, 0.6148], ["C", 0.6683, 0.6668, 0.6157], ["C", 0.835, 0.0005, 0.6155], ["C", 0.6696, 0.1672, 0.6154], ["C", 0.8365, 0.501, 0.6153], ["C", 0.001, 0.8336, 0.6158], ["C", 0.0017, 0.3332, 0.6159], ["Si", 0.1668, 0.6671, 0.5716], ["Si", 0.3334, 0.0, 0.5716], ["Si", 0.1663, 0.1663, 0.5719], ["Si", 0.3336, 0.4994, 0.572], ["Si", 0.5001, 0.8331, 0.5716], ["Si", 0.5008, 0.3339, 0.5715], ["Si", 0.667, 0.6668, 0.572], ["Si", 0.8336, 1.0, 0.5718], ["Si", 0.6673, 0.1668, 0.5717], ["Si", 0.8339, 0.5004, 0.5717], ["Si", 1.0, 0.8334, 0.5721], ["Si", 0.0002, 0.3332, 0.5718], ["C", 0.1667, 0.5, 0.5573], ["C", 0.3333, 0.8333, 0.5573], ["C", 0.1667, 1.0, 0.5573], ["C", 0.3333, 0.3333, 0.5573], ["C", 0.5, 0.6667, 0.5573], ["C", 0.5, 0.1667, 0.5573], ["C", 0.6667, 0.5, 0.5573], ["C", 0.8333, 0.8333, 0.5573], ["C", 0.6667, 1.0, 0.5573], ["C", 0.8333, 0.3333, 0.5573], ["C", 0.0, 0.6667, 0.5573], ["C", 0.0, 0.1667, 0.5573], ["Si", 0.1667, 0.5, 0.5138], ["Si", 0.3333, 0.8333, 0.5138], ["Si", 0.1667, 1.0, 0.5138], ["Si", 0.3333, 0.3333, 0.5138], ["Si", 0.5, 0.6667, 0.5138], ["Si", 0.5, 0.1667, 0.5138], ["Si", 0.6667, 0.5, 0.5138], ["Si", 0.8333, 0.8333, 0.5138], ["Si", 0.6667, 1.0, 0.5138], ["Si", 0.8333, 0.3333, 0.5138], ["Si", 0.0, 0.6667, 0.5138], ["Si", 0.0, 0.1667, 0.5138], ["C", 0.1667, 0.6667, 0.4993], ["C", 0.3333, 0.0, 0.4993], ["C", 0.1667, 0.1667, 0.4993], ["C", 0.3333, 0.5, 0.4993], ["C", 0.5, 0.8333, 0.4993], ["C", 0.5, 0.3333, 0.4993], ["C", 0.6667, 0.6667, 0.4993], ["C", 0.8333, 0.0, 0.4993], ["C", 0.6667, 0.1667, 0.4993], ["C", 0.8333, 0.5, 0.4993], ["C", 0.0, 0.8333, 0.4993], ["C", 0.0, 0.3333, 0.4993], ["Si", 0.1667, 0.6667, 0.456], ["Si", 0.3333, 0.0, 0.456], ["Si", 0.1667, 0.1667, 0.456], ["Si", 0.3333, 0.5, 0.456], ["Si", 0.5, 0.8333, 0.456], ["Si", 0.5, 0.3333, 0.456], ["Si", 0.6667, 0.6667, 0.456], ["Si", 0.8333, 0.0, 0.456], ["Si", 0.6667, 0.1667, 0.456], ["Si", 0.8333, 0.5, 0.456], ["Si", 0.0, 0.8333, 0.456], ["Si", 0.0, 0.3333, 0.456], ["C", 1.0, 0.5, 0.4417], ["C", 0.1667, 0.8333, 0.4417], ["C", 0.0, 0.0, 0.4417], ["C", 0.1667, 0.3333, 0.4417], ["C", 0.3333, 0.6667, 0.4417], ["C", 0.3333, 0.1667, 0.4417], ["C", 0.5, 0.5, 0.4417], ["C", 0.6667, 0.8333, 0.4417], ["C", 0.5, 1.0, 0.4417], ["C", 0.6667, 0.3333, 0.4417], ["C", 0.8333, 0.6667, 0.4417], ["C", 0.8333, 0.1667, 0.4417], ["Si", 1.0, 0.5, 0.3981], ["Si", 0.1667, 0.8333, 0.3981], ["Si", 0.0, 0.0, 0.3981], ["Si", 0.1667, 0.3333, 0.3981], ["Si", 0.3333, 0.6667, 0.3981], ["Si", 0.3333, 0.1667, 0.3981], ["Si", 0.5, 0.5, 0.3981], ["Si", 0.6667, 0.8333, 0.3981], ["Si", 0.5, 1.0, 0.3981], ["Si", 0.6667, 0.3333, 0.3981], ["Si", 0.8333, 0.6667, 0.3981], ["Si", 0.8333, 0.1667, 0.3981], ["C", 0.1667, 0.6667, 0.3837], ["C", 0.3333, 0.0, 0.3837], ["C", 0.1667, 0.1667, 0.3837], ["C", 0.3333, 0.5, 0.3837], ["C", 0.5, 0.8333, 0.3837], ["C", 0.5, 0.3333, 0.3837], ["C", 0.6667, 0.6667, 0.3837], ["C", 0.8333, 0.0, 0.3837], ["C", 0.6667, 0.1667, 0.3837], ["C", 0.8333, 0.5, 0.3837], ["C", 0.0, 0.8333, 0.3837], ["C", 0.0, 0.3333, 0.3837], ["H", 0.1667, 0.6667, 0.3591], ["H", 0.3333, 0.0, 0.3591], ["H", 0.1667, 0.1667, 0.3591], ["H", 0.3333, 0.5, 0.3591], ["H", 0.5, 0.8333, 0.3591], ["H", 0.5, 0.3333, 0.3591], ["H", 0.6667, 0.6667, 0.3591], ["H", 0.8333, 0.0, 0.3591], ["H", 0.6667, 0.1667, 0.3591], ["H", 0.8333, 0.5, 0.3591], ["H", 0.0, 0.8333, 0.3591], ["H", 0.0, 0.3333, 0.3591], ["Si", 0.0022, 0.5049, 0.9986], ["Si", 0.1656, 0.8353, 0.9993], ["Si", 0.9955, 0.9995, 0.9998], ["Si", 0.1643, 0.3372, 1.0], ["Si", 0.3334, 0.6755, 0.9989], ["Si", 0.3293, 0.1691, 0.001], ["Si", 0.4994, 0.5028, 0.0079], ["Si", 0.6668, 0.8416, 0.9989], ["Si", 0.5003, 0.0076, 0.999], ["Si", 0.6677, 0.3381, 0.0004], ["Si", 0.8359, 0.6709, 0.9986], ["Si", 0.8325, 0.1704, 0.0001], ["C", 0.167, 0.6698, 0.0145], ["C", 0.332, 0.0033, 0.0141], ["C", 0.1631, 0.1692, 0.014], ["C", 0.3328, 0.5054, 0.0135], ["C", 0.5003, 0.8386, 0.0135], ["C", 0.4984, 0.3352, 0.0153], ["C", 0.6676, 0.6716, 0.013], ["C", 0.8321, 0.0025, 0.0147], ["C", 0.6664, 0.1712, 0.0147], ["C", 0.835, 0.5047, 0.0134], ["C", 0.9993, 0.8354, 0.0142], ["C", 0.9999, 0.3376, 0.014], ["Si", 0.1666, 0.6674, 0.0577], ["Si", 0.3329, 0.9999, 0.0577], ["Si", 0.1652, 0.1664, 0.0578], ["Si", 0.3325, 0.501, 0.0585], ["Si", 0.5001, 0.8348, 0.0574], ["Si", 0.4997, 0.3328, 0.059], ["Si", 0.6679, 0.6684, 0.0582], ["Si", 0.8329, 0.0005, 0.0578], ["Si", 0.6667, 0.1672, 0.0578], ["Si", 0.8346, 0.5011, 0.0574], ["Si", 0.0003, 0.8335, 0.0576], ["Si", 0.9996, 0.3339, 0.0576], ["C", 0.1667, 0.5, 0.0722], ["C", 0.3333, 0.8333, 0.0722], ["C", 0.1667, 1.0, 0.0722], ["C", 0.3333, 0.3333, 0.0722], ["C", 0.5, 0.6667, 0.0722], ["C", 0.5, 0.1667, 0.0722], ["C", 0.6667, 0.5, 0.0722], ["C", 0.8333, 0.8333, 0.0722], ["C", 0.6667, 1.0, 0.0722], ["C", 0.8333, 0.3333, 0.0722], ["C", 0.0, 0.6667, 0.0722], ["C", 0.0, 0.1667, 0.0722], ["Si", 0.1667, 0.5, 0.1157], ["Si", 0.3333, 0.8333, 0.1157], ["Si", 0.1667, 1.0, 0.1157], ["Si", 0.3333, 0.3333, 0.1157], ["Si", 0.5, 0.6667, 0.1157], ["Si", 0.5, 0.1667, 0.1157], ["Si", 0.6667, 0.5, 0.1157], ["Si", 0.8333, 0.8333, 0.1157], ["Si", 0.6667, 1.0, 0.1157], ["Si", 0.8333, 0.3333, 0.1157], ["Si", 0.0, 0.6667, 0.1157], ["Si", 0.0, 0.1667, 0.1157], ["C", 0.1667, 0.6667, 0.1302], ["C", 0.3333, 0.0, 0.1302], ["C", 0.1667, 0.1667, 0.1302], ["C", 0.3333, 0.5, 0.1302], ["C", 0.5, 0.8333, 0.1302], ["C", 0.5, 0.3333, 0.1302], ["C", 0.6667, 0.6667, 0.1302], ["C", 0.8333, 0.0, 0.1302], ["C", 0.6667, 0.1667, 0.1302], ["C", 0.8333, 0.5, 0.1302], ["C", 0.0, 0.8333, 0.1302], ["C", 0.0, 0.3333, 0.1302], ["Si", 0.1667, 0.6667, 0.1735], ["Si", 0.3333, 0.0, 0.1735], ["Si", 0.1667, 0.1667, 0.1735], ["Si", 0.3333, 0.5, 0.1735], ["Si", 0.5, 0.8333, 0.1735], ["Si", 0.5, 0.3333, 0.1735], ["Si", 0.6667, 0.6667, 0.1735], ["Si", 0.8333, 0.0, 0.1735], ["Si", 0.6667, 0.1667, 0.1735], ["Si", 0.8333, 0.5, 0.1735], ["Si", 0.0, 0.8333, 0.1735], ["Si", 0.0, 0.3333, 0.1735], ["C", 1.0, 0.5, 0.1878], ["C", 0.1667, 0.8333, 0.1878], ["C", 0.0, 0.0, 0.1878], ["C", 0.1667, 0.3333, 0.1878], ["C", 0.3333, 0.6667, 0.1878], ["C", 0.3333, 0.1667, 0.1878], ["C", 0.5, 0.5, 0.1878], ["C", 0.6667, 0.8333, 0.1878], ["C", 0.5, 1.0, 0.1878], ["C", 0.6667, 0.3333, 0.1878], ["C", 0.8333, 0.6667, 0.1878], ["C", 0.8333, 0.1667, 0.1878], ["Si", 1.0, 0.5, 0.2313], ["Si", 0.1667, 0.8333, 0.2313], ["Si", 0.0, 0.0, 0.2313], ["Si", 0.1667, 0.3333, 0.2313], ["Si", 0.3333, 0.6667, 0.2313], ["Si", 0.3333, 0.1667, 0.2313], ["Si", 0.5, 0.5, 0.2313], ["Si", 0.6667, 0.8333, 0.2313], ["Si", 0.5, 1.0, 0.2313], ["Si", 0.6667, 0.3333, 0.2313], ["Si", 0.8333, 0.6667, 0.2313], ["Si", 0.8333, 0.1667, 0.2313], ["C", 0.1667, 0.6667, 0.2458], ["C", 0.3333, 0.0, 0.2458], ["C", 0.1667, 0.1667, 0.2458], ["C", 0.3333, 0.5, 0.2458], ["C", 0.5, 0.8333, 0.2458], ["C", 0.5, 0.3333, 0.2458], ["C", 0.6667, 0.6667, 0.2458], ["C", 0.8333, 0.0, 0.2458], ["C", 0.6667, 0.1667, 0.2458], ["C", 0.8333, 0.5, 0.2458], ["C", 0.0, 0.8333, 0.2458], ["C", 0.0, 0.3333, 0.2458], ["H", 0.1667, 0.6667, 0.2704], ["H", 0.3333, 0.0, 0.2704], ["H", 0.1667, 0.1667, 0.2704], ["H", 0.3333, 0.5, 0.2704], ["H", 0.5, 0.8333, 0.2704], ["H", 0.5, 0.3333, 0.2704], ["H", 0.6667, 0.6667, 0.2704], ["H", 0.8333, 0.0, 0.2704], ["H", 0.6667, 0.1667, 0.2704], ["H", 0.8333, 0.5, 0.2704], ["H", 0.0, 0.8333, 0.2704], ["H", 0.0, 0.3333, 0.2704], ["O", 0.3305, 0.4992, 0.7309], ["Hf", 0.6799, 0.04, 0.9319], ["O", 0.3251, 0.0214, 0.9079], ["O", 0.8128, 0.9908, 0.7207], ["O", 0.6606, 0.5039, 0.8507], ["Mg", 0.8325, 0.3258, 0.6922], ["O", 0.5206, 0.7226, 0.7725], ["O", 0.1645, 0.8268, 0.9618], ["O", 0.6753, 0.8413, 0.6676], ["Mg", 0.6576, 0.9385, 0.7557], ["O", 0.96, 0.2944, 0.7822], ["O", 0.3293, 0.6598, 0.6668], ["Mg", 0.3548, 0.8376, 0.6903], ["O", 0.9954, 0.8192, 0.7238], ["Hf", 0.1326, 0.3171, 0.8705], ["N", 0.1788, 0.6814, 0.9044], ["N", 0.8278, 0.3592, 0.8439], ["Hf", 0.6478, 0.7571, 0.8106], ["Hf", 0.6752, 0.3339, 0.8736], ["O", 0.3651, 0.1136, 0.7863], ["O", 0.6909, 0.179, 0.7239], ["O", 0.4949, 0.9614, 0.7772], ["Hf", 0.8154, 0.2046, 0.8156], ["O", 0.1996, 0.8265, 0.7761], ["Hf", 0.2012, 0.0256, 0.6922], ["O", 0.6521, 0.1877, 0.9082], ["O", 0.9737, 0.8722, 0.7854], ["Hf", 0.8267, 0.8345, 0.9303], ["O", 0.1325, 0.1186, 0.7262], ["Mg", 0.7431, 0.4543, 0.8096], ["O", 0.6372, 0.0303, 0.8406], ["O", 0.9759, 0.8132, 0.9044], ["Hf", 0.4965, 0.2019, 0.9352], ["O", 0.4973, 0.3315, 0.9021], ["Hf", 0.3345, 0.7604, 0.7584], ["N", 0.9995, 0.0019, 0.6711], ["O", 0.4973, 0.8657, 0.9035], ["Mg", 0.1632, 0.8706, 0.869], ["O", 0.3693, 0.4068, 0.7896], ["O", 0.8025, 0.9857, 0.9066], ["N", 0.1723, 0.8386, 0.6697], ["Hf", 0.5008, 0.525, 0.7568], ["O", 0.6782, 0.3389, 0.6671], ["Hf", 0.8145, 0.8208, 0.6959], ["O", 0.0071, 0.6907, 0.8469], ["Mg", 0.6639, 0.8888, 0.8725], ["O", 0.3197, 0.0169, 0.7276], ["Mg", 0.1687, 0.3854, 0.7807], ["Mg", 0.4974, 0.5092, 0.8815], ["Hf", 0.1721, 0.504, 0.9309], ["O", 0.1631, 0.2001, 0.9013], ["O", 0.8393, 0.6832, 0.9611], ["N", 0.4998, 0.0148, 0.9596], ["Mg", 0.0892, 0.6536, 0.8051], ["O", 0.014, 0.514, 0.961], ["O", 0.6767, 0.6041, 0.789], ["Hf", 0.6493, 0.4715, 0.6968], ["O", 0.6781, 0.8533, 0.9611], ["O", 0.5165, 0.7122, 0.8479], ["Hf", 0.3304, 0.6883, 0.8695], ["O", 0.326, 0.677, 0.9612], ["O", 0.6873, 0.6513, 0.7256], ["O", 0.6478, 0.34, 0.9638], ["O", 0.9908, 0.9963, 0.9621], ["O", 0.1685, 0.5186, 0.8491], ["Hf", 0.3224, 0.2311, 0.818], ["Hf", 0.9903, 0.0072, 0.8209], ["O", 0.8412, 0.4893, 0.718], ["Mg", 0.6507, 0.0071, 0.6944], ["O", 0.1592, 0.3279, 0.6689], ["O", 0.8118, 0.8358, 0.8446], ["O", 0.3286, 0.181, 0.9633], ["O", 0.0248, 0.3716, 0.9011], ["O", 0.8356, 0.1643, 0.6686], ["Hf", 0.5363, 0.1652, 0.7522], ["O", 0.0136, 0.3471, 0.7171], ["Hf", 0.4691, 0.0265, 0.8207], ["O", 0.3323, 0.3566, 0.8539], ["Hf", 0.1643, 0.9917, 0.7632], ["N", 0.1709, 0.0471, 0.8443], ["O", 0.5032, 0.9967, 0.6663], ["Hf", 0.9953, 0.1567, 0.7019], ["N", 0.6693, 0.2457, 0.7884], ["Mg", 0.312, 0.1729, 0.8811], ["O", 0.1712, 0.3473, 0.9623], ["O", 0.48, 0.1987, 0.8449], ["Hf", 0.8355, 0.6787, 0.8701], ["Hf", 0.3277, 0.8563, 0.9306], ["O", 0.3425, 0.1755, 0.6659], ["O", 0.5141, 0.4934, 0.668], ["Hf", 0.2074, 0.5018, 0.6985], ["Mg", 0.8622, 0.689, 0.7623], ["O", 0.5343, 0.3598, 0.7356], ["O", 0.2194, 0.5899, 0.7839], ["N", 0.8334, 0.6619, 0.6706], ["O", 0.14, 0.1531, 0.7895], ["Mg", 0.9778, 0.6496, 0.9328], ["O", 0.9081, 0.5537, 0.7816], ["O", 0.8252, 0.165, 0.963], ["O", 0.8371, 0.516, 0.8971], ["O", 0.0101, 0.5038, 0.6678], ["Mg", 0.8734, 0.3828, 0.7568], ["Mg", 0.1511, 0.1673, 0.9433], ["O", 0.327, 0.5271, 0.8994], ["O", 0.9765, 0.1775, 0.8409], ["O", 0.192, 0.6719, 0.7185], ["O", 0.4943, 0.8613, 0.7227], ["Mg", 0.9973, 0.5112, 0.8712], ["Hf", 0.0117, 0.6693, 0.6969], ["O", 0.3214, 0.8519, 0.8447], ["O", 0.6829, 0.6897, 0.9], ["O", 0.7688, 0.9617, 0.7954]]}, "structure_after_r2scan": {"lattice_angstrom": [[9.228, 5.328, 0.0], [-9.228, 5.328, 0.0], [0.0, 0.0, 43.533]], "sites_fractional": [["Si", 0.0031, 0.4992, 0.629], ["Si", 0.1686, 0.8328, 0.6299], ["Si", 0.9997, 0.9971, 0.6309], ["Si", 0.1667, 0.3288, 0.6301], ["Si", 0.3342, 0.6632, 0.6289], ["Si", 0.3369, 0.1668, 0.6284], ["Si", 0.5031, 0.497, 0.6304], ["Si", 0.6668, 0.8309, 0.6294], ["Si", 0.5005, 0.9979, 0.6293], ["Si", 0.6686, 0.3307, 0.6289], ["Si", 0.8342, 0.6638, 0.6304], ["Si", 0.834, 0.163, 0.6298], ["C", 0.1684, 0.6655, 0.615], ["C", 0.3348, 0.999, 0.6147], ["C", 0.1668, 0.1642, 0.6155], ["C", 0.3344, 0.4957, 0.6161], ["C", 0.5005, 0.8304, 0.6151], ["C", 0.503, 0.3325, 0.6148], ["C", 0.6676, 0.6647, 0.6156], ["C", 0.8341, 0.998, 0.6154], ["C", 0.6685, 0.1645, 0.6153], ["C", 0.8355, 0.4984, 0.6152], ["C", 0.0003, 0.8313, 0.6157], ["C", 0.0009, 0.3308, 0.6157], ["Si", 0.1668, 0.6667, 0.5717], ["Si", 0.3334, 0.9996, 0.5717], ["Si", 0.1662, 0.166, 0.572], ["Si", 0.3336, 0.4989, 0.5721], ["Si", 0.5, 0.8327, 0.5718], ["Si", 0.5006, 0.3333, 0.5716], ["Si", 0.6669, 0.6663, 0.5721], ["Si", 0.8336, 0.9997, 0.572], ["Si", 0.667, 0.1663, 0.5718], ["Si", 0.8339, 0.5001, 0.5718], ["Si", 0.9998, 0.8331, 0.5722], ["Si", 1.0, 0.3328, 0.5719], ["C", 0.1667, 0.5, 0.5573], ["C", 0.3333, 0.8333, 0.5573], ["C", 0.1667, 1.0, 0.5573], ["C", 0.3333, 0.3333, 0.5573], ["C", 0.5, 0.6667, 0.5573], ["C", 0.5, 0.1667, 0.5573], ["C", 0.6667, 0.5, 0.5573], ["C", 0.8333, 0.8333, 0.5573], ["C", 0.6667, 1.0, 0.5573], ["C", 0.8333, 0.3333, 0.5573], ["C", 0.0, 0.6667, 0.5573], ["C", 0.0, 0.1667, 0.5573], ["Si", 0.1667, 0.5, 0.5138], ["Si", 0.3333, 0.8333, 0.5138], ["Si", 0.1667, 1.0, 0.5138], ["Si", 0.3333, 0.3333, 0.5138], ["Si", 0.5, 0.6667, 0.5138], ["Si", 0.5, 0.1667, 0.5138], ["Si", 0.6667, 0.5, 0.5138], ["Si", 0.8333, 0.8333, 0.5138], ["Si", 0.6667, 1.0, 0.5138], ["Si", 0.8333, 0.3333, 0.5138], ["Si", 0.0, 0.6667, 0.5138], ["Si", 0.0, 0.1667, 0.5138], ["C", 0.1667, 0.6667, 0.4993], ["C", 0.3333, 0.0, 0.4993], ["C", 0.1667, 0.1667, 0.4993], ["C", 0.3333, 0.5, 0.4993], ["C", 0.5, 0.8333, 0.4993], ["C", 0.5, 0.3333, 0.4993], ["C", 0.6667, 0.6667, 0.4993], ["C", 0.8333, 0.0, 0.4993], ["C", 0.6667, 0.1667, 0.4993], ["C", 0.8333, 0.5, 0.4993], ["C", 0.0, 0.8333, 0.4993], ["C", 0.0, 0.3333, 0.4993], ["Si", 0.1667, 0.6667, 0.456], ["Si", 0.3333, 0.0, 0.456], ["Si", 0.1667, 0.1667, 0.456], ["Si", 0.3333, 0.5, 0.456], ["Si", 0.5, 0.8333, 0.456], ["Si", 0.5, 0.3333, 0.456], ["Si", 0.6667, 0.6667, 0.456], ["Si", 0.8333, 0.0, 0.456], ["Si", 0.6667, 0.1667, 0.456], ["Si", 0.8333, 0.5, 0.456], ["Si", 0.0, 0.8333, 0.456], ["Si", 0.0, 0.3333, 0.456], ["C", 1.0, 0.5, 0.4417], ["C", 0.1667, 0.8333, 0.4417], ["C", 0.0, 0.0, 0.4417], ["C", 0.1667, 0.3333, 0.4417], ["C", 0.3333, 0.6667, 0.4417], ["C", 0.3333, 0.1667, 0.4417], ["C", 0.5, 0.5, 0.4417], ["C", 0.6667, 0.8333, 0.4417], ["C", 0.5, 1.0, 0.4417], ["C", 0.6667, 0.3333, 0.4417], ["C", 0.8333, 0.6667, 0.4417], ["C", 0.8333, 0.1667, 0.4417], ["Si", 1.0, 0.5, 0.3981], ["Si", 0.1667, 0.8333, 0.3981], ["Si", 0.0, 0.0, 0.3981], ["Si", 0.1667, 0.3333, 0.3981], ["Si", 0.3333, 0.6667, 0.3981], ["Si", 0.3333, 0.1667, 0.3981], ["Si", 0.5, 0.5, 0.3981], ["Si", 0.6667, 0.8333, 0.3981], ["Si", 0.5, 1.0, 0.3981], ["Si", 0.6667, 0.3333, 0.3981], ["Si", 0.8333, 0.6667, 0.3981], ["Si", 0.8333, 0.1667, 0.3981], ["C", 0.1667, 0.6667, 0.3837], ["C", 0.3333, 0.0, 0.3837], ["C", 0.1667, 0.1667, 0.3837], ["C", 0.3333, 0.5, 0.3837], ["C", 0.5, 0.8333, 0.3837], ["C", 0.5, 0.3333, 0.3837], ["C", 0.6667, 0.6667, 0.3837], ["C", 0.8333, 0.0, 0.3837], ["C", 0.6667, 0.1667, 0.3837], ["C", 0.8333, 0.5, 0.3837], ["C", 0.0, 0.8333, 0.3837], ["C", 0.0, 0.3333, 0.3837], ["H", 0.1667, 0.6667, 0.3591], ["H", 0.3333, 0.0, 0.3591], ["H", 0.1667, 0.1667, 0.3591], ["H", 0.3333, 0.5, 0.3591], ["H", 0.5, 0.8333, 0.3591], ["H", 0.5, 0.3333, 0.3591], ["H", 0.6667, 0.6667, 0.3591], ["H", 0.8333, 0.0, 0.3591], ["H", 0.6667, 0.1667, 0.3591], ["H", 0.8333, 0.5, 0.3591], ["H", 0.0, 0.8333, 0.3591], ["H", 0.0, 0.3333, 0.3591], ["Si", 0.0009, 0.5025, 0.9985], ["Si", 0.1643, 0.833, 0.9991], ["Si", 0.9939, 0.997, 0.9995], ["Si", 0.1633, 0.3345, 0.9998], ["Si", 0.3319, 0.6726, 0.9987], ["Si", 0.3282, 0.1669, 0.0008], ["Si", 0.4986, 0.5011, 0.0077], ["Si", 0.6653, 0.8388, 0.9988], ["Si", 0.4989, 0.0047, 0.9986], ["Si", 0.6664, 0.3358, 0.0002], ["Si", 0.8344, 0.668, 0.9986], ["Si", 0.8311, 0.168, 0.9998], ["C", 0.1658, 0.6678, 0.0145], ["C", 0.3309, 0.0015, 0.014], ["C", 0.162, 0.1669, 0.014], ["C", 0.3317, 0.5031, 0.0136], ["C", 0.4989, 0.8361, 0.0135], ["C", 0.4974, 0.3336, 0.0153], ["C", 0.6666, 0.6697, 0.0131], ["C", 0.8311, 0.0007, 0.0146], ["C", 0.6654, 0.1693, 0.0146], ["C", 0.8336, 0.5023, 0.0134], ["C", 0.9982, 0.8334, 0.0141], ["C", 0.9987, 0.3354, 0.0139], ["Si", 0.1665, 0.6672, 0.0574], ["Si", 0.3326, 0.9996, 0.0574], ["Si", 0.1648, 0.1658, 0.0576], ["Si", 0.3324, 0.5006, 0.0584], ["Si", 0.4998, 0.8346, 0.0571], ["Si", 0.4996, 0.3326, 0.0588], ["Si", 0.6675, 0.6679, 0.0581], ["Si", 0.8328, 0.0003, 0.0576], ["Si", 0.6666, 0.1669, 0.0575], ["Si", 0.8345, 0.5006, 0.0572], ["Si", 0.0001, 0.8331, 0.0574], ["Si", 0.9992, 0.3334, 0.0573], ["C", 0.1667, 0.5, 0.0722], ["C", 0.3333, 0.8333, 0.0722], ["C", 0.1667, 1.0, 0.0722], ["C", 0.3333, 0.3333, 0.0722], ["C", 0.5, 0.6667, 0.0722], ["C", 0.5, 0.1667, 0.0722], ["C", 0.6667, 0.5, 0.0722], ["C", 0.8333, 0.8333, 0.0722], ["C", 0.6667, 1.0, 0.0722], ["C", 0.8333, 0.3333, 0.0722], ["C", 0.0, 0.6667, 0.0722], ["C", 0.0, 0.1667, 0.0722], ["Si", 0.1667, 0.5, 0.1157], ["Si", 0.3333, 0.8333, 0.1157], ["Si", 0.1667, 1.0, 0.1157], ["Si", 0.3333, 0.3333, 0.1157], ["Si", 0.5, 0.6667, 0.1157], ["Si", 0.5, 0.1667, 0.1157], ["Si", 0.6667, 0.5, 0.1157], ["Si", 0.8333, 0.8333, 0.1157], ["Si", 0.6667, 1.0, 0.1157], ["Si", 0.8333, 0.3333, 0.1157], ["Si", 0.0, 0.6667, 0.1157], ["Si", 0.0, 0.1667, 0.1157], ["C", 0.1667, 0.6667, 0.1302], ["C", 0.3333, 0.0, 0.1302], ["C", 0.1667, 0.1667, 0.1302], ["C", 0.3333, 0.5, 0.1302], ["C", 0.5, 0.8333, 0.1302], ["C", 0.5, 0.3333, 0.1302], ["C", 0.6667, 0.6667, 0.1302], ["C", 0.8333, 0.0, 0.1302], ["C", 0.6667, 0.1667, 0.1302], ["C", 0.8333, 0.5, 0.1302], ["C", 0.0, 0.8333, 0.1302], ["C", 0.0, 0.3333, 0.1302], ["Si", 0.1667, 0.6667, 0.1735], ["Si", 0.3333, 0.0, 0.1735], ["Si", 0.1667, 0.1667, 0.1735], ["Si", 0.3333, 0.5, 0.1735], ["Si", 0.5, 0.8333, 0.1735], ["Si", 0.5, 0.3333, 0.1735], ["Si", 0.6667, 0.6667, 0.1735], ["Si", 0.8333, 0.0, 0.1735], ["Si", 0.6667, 0.1667, 0.1735], ["Si", 0.8333, 0.5, 0.1735], ["Si", 0.0, 0.8333, 0.1735], ["Si", 0.0, 0.3333, 0.1735], ["C", 1.0, 0.5, 0.1878], ["C", 0.1667, 0.8333, 0.1878], ["C", 0.0, 0.0, 0.1878], ["C", 0.1667, 0.3333, 0.1878], ["C", 0.3333, 0.6667, 0.1878], ["C", 0.3333, 0.1667, 0.1878], ["C", 0.5, 0.5, 0.1878], ["C", 0.6667, 0.8333, 0.1878], ["C", 0.5, 1.0, 0.1878], ["C", 0.6667, 0.3333, 0.1878], ["C", 0.8333, 0.6667, 0.1878], ["C", 0.8333, 0.1667, 0.1878], ["Si", 1.0, 0.5, 0.2313], ["Si", 0.1667, 0.8333, 0.2313], ["Si", 0.0, 0.0, 0.2313], ["Si", 0.1667, 0.3333, 0.2313], ["Si", 0.3333, 0.6667, 0.2313], ["Si", 0.3333, 0.1667, 0.2313], ["Si", 0.5, 0.5, 0.2313], ["Si", 0.6667, 0.8333, 0.2313], ["Si", 0.5, 1.0, 0.2313], ["Si", 0.6667, 0.3333, 0.2313], ["Si", 0.8333, 0.6667, 0.2313], ["Si", 0.8333, 0.1667, 0.2313], ["C", 0.1667, 0.6667, 0.2458], ["C", 0.3333, 0.0, 0.2458], ["C", 0.1667, 0.1667, 0.2458], ["C", 0.3333, 0.5, 0.2458], ["C", 0.5, 0.8333, 0.2458], ["C", 0.5, 0.3333, 0.2458], ["C", 0.6667, 0.6667, 0.2458], ["C", 0.8333, 0.0, 0.2458], ["C", 0.6667, 0.1667, 0.2458], ["C", 0.8333, 0.5, 0.2458], ["C", 0.0, 0.8333, 0.2458], ["C", 0.0, 0.3333, 0.2458], ["H", 0.1667, 0.6667, 0.2704], ["H", 0.3333, 0.0, 0.2704], ["H", 0.1667, 0.1667, 0.2704], ["H", 0.3333, 0.5, 0.2704], ["H", 0.5, 0.8333, 0.2704], ["H", 0.5, 0.3333, 0.2704], ["H", 0.6667, 0.6667, 0.2704], ["H", 0.8333, 0.0, 0.2704], ["H", 0.6667, 0.1667, 0.2704], ["H", 0.8333, 0.5, 0.2704], ["H", 0.0, 0.8333, 0.2704], ["H", 0.0, 0.3333, 0.2704], ["O", 0.3342, 0.4967, 0.73], ["Hf", 0.6773, 0.033, 0.9319], ["O", 0.3233, 0.0156, 0.9081], ["O", 0.8114, 0.9862, 0.7205], ["O", 0.659, 0.4964, 0.8506], ["Mg", 0.831, 0.3207, 0.6922], ["O", 0.5184, 0.7153, 0.7725], ["O", 0.1628, 0.8234, 0.9618], ["O", 0.6748, 0.8365, 0.6674], ["Mg", 0.6565, 0.9313, 0.7557], ["O", 0.9606, 0.2864, 0.7827], ["O", 0.3276, 0.6558, 0.6667], ["Mg", 0.3524, 0.8331, 0.6904], ["O", 0.9959, 0.8152, 0.7234], ["Hf", 0.1283, 0.3087, 0.8706], ["N", 0.1754, 0.6746, 0.9045], ["N", 0.8264, 0.3521, 0.8439], ["Hf", 0.6451, 0.7494, 0.8106], ["Hf", 0.6741, 0.3263, 0.8733], ["O", 0.3659, 0.1085, 0.7862], ["O", 0.6877, 0.1726, 0.7232], ["O", 0.4937, 0.9542, 0.7772], ["Hf", 0.8129, 0.1964, 0.8155], ["O", 0.2005, 0.8218, 0.7763], ["Hf", 0.1988, 0.0196, 0.6924], ["O", 0.6495, 0.1803, 0.9082], ["O", 0.9733, 0.8655, 0.7853], ["Hf", 0.8227, 0.8265, 0.93], ["O", 0.1309, 0.1139, 0.7264], ["Mg", 0.743, 0.4463, 0.8093], ["O", 0.633, 0.0218, 0.8403], ["O", 0.9725, 0.8067, 0.9045], ["Hf", 0.4949, 0.1973, 0.935], ["O", 0.494, 0.3243, 0.9019], ["Hf", 0.3336, 0.7538, 0.7583], ["N", 0.9988, 0.9984, 0.6711], ["O", 0.4943, 0.8593, 0.9036], ["Mg", 0.1603, 0.8621, 0.8688], ["O", 0.3689, 0.3993, 0.7893], ["O", 0.7985, 0.9777, 0.9063], ["N", 0.17, 0.8338, 0.6696], ["Hf", 0.5003, 0.5181, 0.7566], ["O", 0.6774, 0.335, 0.6668], ["Hf", 0.8123, 0.8156, 0.6961], ["O", 0.0038, 0.683, 0.847], ["Mg", 0.6611, 0.8868, 0.8716], ["O", 0.3184, 0.0105, 0.7275], ["Mg", 0.1688, 0.3782, 0.7815], ["Mg", 0.4948, 0.5009, 0.8815], ["Hf", 0.1692, 0.4971, 0.9308], ["O", 0.1599, 0.1921, 0.9013], ["O", 0.8361, 0.6774, 0.9611], ["N", 0.4975, 0.0099, 0.9594], ["Mg", 0.0884, 0.648, 0.8051], ["O", 0.0114, 0.5093, 0.9609], ["O", 0.676, 0.5982, 0.7891], ["Hf", 0.6486, 0.4666, 0.6966], ["O", 0.6748, 0.8471, 0.9611], ["O", 0.5146, 0.7049, 0.8482], ["Hf", 0.3287, 0.6804, 0.8695], ["O", 0.3243, 0.6716, 0.9611], ["O", 0.688, 0.6464, 0.7257], ["O", 0.6453, 0.3357, 0.9636], ["O", 0.9889, 0.9926, 0.9619], ["O", 0.167, 0.5109, 0.8492], ["Hf", 0.3229, 0.2251, 0.8181], ["Hf", 0.9889, 0.9997, 0.821], ["O", 0.8403, 0.4839, 0.7179], ["Mg", 0.6491, 0.0014, 0.6941], ["O", 0.1575, 0.3248, 0.6687], ["O", 0.8102, 0.8271, 0.8444], ["O", 0.328, 0.1784, 0.9632], ["O", 0.0222, 0.3645, 0.9014], ["O", 0.8346, 0.1608, 0.6684], ["Hf", 0.5362, 0.1602, 0.752], ["O", 0.013, 0.3437, 0.7173], ["Hf", 0.4645, 0.0178, 0.8205], ["O", 0.3283, 0.3487, 0.8539], ["Hf", 0.1641, 0.9862, 0.7635], ["N", 0.1702, 0.0383, 0.844], ["O", 0.5012, 0.9915, 0.6663], ["Hf", 0.9945, 0.1526, 0.7021], ["N", 0.6685, 0.2378, 0.7884], ["Mg", 0.3086, 0.165, 0.881], ["O", 0.1704, 0.3426, 0.9622], ["O", 0.479, 0.1923, 0.8448], ["Hf", 0.8322, 0.6704, 0.8702], ["Hf", 0.3247, 0.85, 0.9306], ["O", 0.3379, 0.1694, 0.6659], ["O", 0.5147, 0.4901, 0.6679], ["Hf", 0.2073, 0.4979, 0.6985], ["Mg", 0.8615, 0.6824, 0.7624], ["O", 0.5346, 0.3544, 0.7356], ["O", 0.2172, 0.582, 0.7834], ["N", 0.8325, 0.6586, 0.6705], ["O", 0.1394, 0.1472, 0.79], ["Mg", 0.9748, 0.6432, 0.9326], ["O", 0.9087, 0.5478, 0.7815], ["O", 0.8229, 0.1607, 0.9627], ["O", 0.8348, 0.5083, 0.8971], ["O", 0.0082, 0.4999, 0.6675], ["Mg", 0.8786, 0.3786, 0.757], ["Mg", 0.1498, 0.1624, 0.9432], ["O", 0.3242, 0.5195, 0.8999], ["O", 0.9728, 0.1678, 0.8414], ["O", 0.1899, 0.6665, 0.7185], ["O", 0.4924, 0.8545, 0.7225], ["Mg", 0.9955, 0.5046, 0.8712], ["Hf", 0.0101, 0.6636, 0.697], ["O", 0.3193, 0.8425, 0.8446], ["O", 0.6795, 0.6795, 0.9006], ["O", 0.7671, 0.9534, 0.7954]]}, "definitions": "The barrier for holes is the channel's valence edge less the insulator's, and that for electrons is the insulator's conduction edge less the channel's. By our own rule, the glass's valence edge passes over one filled level for every 20 anions, which in oxides usually puts it 0.2 to 0.7 eV under the highest, and with nitrogen can put it further. Its conduction edge passes over up to as many empty levels that are spread over fewer than ten atoms.", "run_times": ["r²SCAN and HSE06 on the channel's crystal (8 atoms): 8 s on 16 vCPUs (Intel Xeon).", "melt, quench and vibrations of the glass with PET-MAD, 6 runs (109 atoms): 982 to 1,093 s each on 4 vCPUs (Intel Xeon).", "r²SCAN relaxation of the glass in the DFT code, 6 runs (109 atoms): 286 to 895 s each on 16 vCPUs (Intel Xeon).", "levels of the glass in the DFT code, once with HSE06 and twice with dielectric-dependent PBE0, 6 runs (109 atoms): 573 to 1,257 s each on 16 vCPUs (Intel Xeon).", "melt and quench of the insulator on the channel with PET-MAD, 10 runs (280 atoms): 1,103 to 1,906 s each on 16 vCPUs (AMD EPYC, Intel Xeon).", "r²SCAN relaxation of the stack in the DFT code, 10 runs (376 atoms): 201 to 757 s each on 16 vCPUs (Intel Xeon)."]}